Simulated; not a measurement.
{"formula": "LaY2Ni4Zn2", "space_group": "C2/m", "property": "surface energy and work function", "of": {"face": "(2 0 -1)", "terminations": ["La, with Y at 0.57 Å beneath it as cut", "Y, with Ni at 1.15 Å beneath it as cut"]}, "method": {"name": "r²SCAN on a slab", "program": "dft", "known_error": "In our r²SCAN tests, work functions were 0.2 eV too low on average and up to 0.7 (37 faces of 16 crystals), and five elements' mean surface energies within 21% of measurement; compounds' are untested."}, "notes": ["The slab has no spin, so any moment that Ni would take up at the face is left out.", "The surface stress is rough: in our test on one face of a metal, it went from 0.8 to 1.9 N/m with the mesh and the thickness.", "The slab's two sides differ, so its energy and stress are their means, and any pair of numbers is in the order of the terminations.", "The slab is bare and stoichiometric. A learned potential (PET-OMat) chose its cut and starting positions, from which r²SCAN relaxed it, with its middle held. A reconstruction may have been missed, and no other thickness was tried."], "structure": {"cell": {"a": 9.736, "b": 4.15, "c": 8.137, "beta": 97.76}, "sites": [["La", "2a", 0, 0, 0], ["Y", "4i", 0.3735, 0, 0.617], ["Ni", "4i", 0.0843, 0, 0.6303], ["Ni", "4i", 0.2612, 0, 0.914], ["Zn", "4i", 0.3188, 0, 0.2255]], "relaxed_in": "r²SCAN", "starting_structure": "a guess, made by putting other elements into another crystal's structure, and relaxing or resizing it with learned potentials", "slab": {"atoms": 27, "thickness_A": 13.2, "surface_cell": {"a": 4.15, "b": 9.14, "gamma": 76.9}}}, "values": {"mean_surface_energy_J_per_m2": 1.21, "work_function_eV": [2.42, 2.88], "mean_tensile_surface_stress_averaged_over_directions_N_per_m": 1.5, "outer_atoms_move_out_from_slab_middle_A": [{"La": -0.23}, {"Y": -0.18}]}, "ground_state": {"method": "r²SCAN", "program": "dft", "energy_above_hull_meV_per_atom": 0, "magnetic_order": "none"}, "notes_on_the_results": {"notes": ["The cut breaks 10.8 La–Ni (2.73 to 3.22 Å), 10.8 Y–Ni (2.78 to 2.83 Å), 10.8 Y–Zn (3.18 Å), 8.1 La–Zn (3.39 to 3.41 Å), 5.4 La–Y (3.81 Å) and 5.4 Y–Y (3.53 Å) bonds per nm², for the two new faces together.", "Another cut of this face gives 1.21 J/m²."]}, "run_times": {"this_property": ["The learned potential PET-OMat, first guess at the structure, which DFT may not use (9 atoms): 10 s on 4 vCPUs (AMD EPYC).", "The learned potential PET-OMat, screening and relaxations of candidate slabs, 3 runs (at most 112 atoms): from 38 s (1 face) to 3.0 min (15 faces) on 16 vCPUs, summing to 4.5 min.", "r²SCAN relaxation in a fixed cell, 4 runs (cell with vacuum): from 49 s (18 atoms, 81 k-points, 5 steps) to 4.9 min (54 atoms, 27 k-points, 6 steps) on 16 vCPUs, summing to 9.1 min.", "r²SCAN single point, 8 runs: from 17 s (9 atoms, 1,764 k-points) to 3.1 min (54 atoms, 56 k-points, cell with vacuum) on 16 vCPUs, summing to 12 min.", "Together these used 6.8 vCPU-hours.", "These runs were for 4 cuts of its faces together."]}}